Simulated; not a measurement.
{"formula": "C2H9N4O4PS", "space_group": "P-1", "property": "electric field gradients and quadrupole couplings", "method": {"name": "r²SCAN+rVV10", "program": "dft", "known_error": "In our tests on 74 crystals, 83 quadrupole couplings of various elements lay typically 10% from the measured ones, and within 25% four times in five, though small ones can be far off."}, "notes": ["The gradients are for atoms at rest. Vzz is the tensor's principal value of largest size. A coupling is the size of eQVzz/h, for the isotope's tabulated quadrupole moment Q (Stone, IAEA, INDC(NDS)-0833, 2021). A site's number counts its element's sites in the structure's order.", "Our tests had no ²H, and no ¹⁴N in a molecule. Where water or a CH₃, NH₃ or NH₄ group turns, a measured coupling is an average, and can be far smaller.", "The remaining notes are on the crystal's structure and ground state.", "In a crystal of molecules, the gap in r²SCAN+rVV10 was typically 35 to 45% narrower than by G₀W₀ in our tests."], "caution": "Some of these results are doubtful; see the notes after them.", "structure": {"cell": {"a": 4.435, "b": 8.286, "c": 11.371, "alpha": 88.41, "beta": 87.47, "gamma": 87.36}, "sites": [["C", "2i", 0.1094, 0.136, 0.2498], ["C", "2i", 0.1498, 0.649, 0.6295], ["H", "2i", 0.045, 0.8979, 0.2773], ["H", "2i", 0.0717, 0.4189, 0.6933], ["H", "2i", 0.1149, 0.968, 0.6137], ["H", "2i", 0.1634, 0.375, 0.2323], ["H", "2i", 0.3023, 0.4335, 0.5657], ["H", "2i", 0.3103, 0.5932, 0.9245], ["H", "2i", 0.3106, 0.2082, 0.0943], ["H", "2i", 0.2655, 0.2415, 0.8656], ["H", "2i", 0.3642, 0.0043, 0.1305], ["P", "2i", 0.2856, 0.6583, 0.1062], ["O", "2i", 0.0253, 0.721, 0.1861], ["O", "2i", 0.1636, 0.6555, 0.9787], ["O", "2i", 0.422, 0.4969, 0.1464], ["O", "2i", 0.4679, 0.2095, 0.9029], ["N", "2i", -0.0154, 0.9895, 0.6883], ["N", "2i", 0.0376, 0.2916, 0.28], ["N", "2i", 0.1609, 0.4893, 0.6263], ["N", "2i", 0.2906, 0.1171, 0.1545], ["S", "2i", 0.3439, 0.7627, 0.5294]], "relaxed_in": "r²SCAN+rVV10", "starting_structure": "a measured one from the Crystallography Open Database"}, "values": {"sites": {"C1": {"Vzz_1e21_V_per_m2": 2.46, "asymmetry": 0.51}, "C2": {"Vzz_1e21_V_per_m2": 2.64, "asymmetry": 0.89}, "H1": {"Vzz_1e21_V_per_m2": 2.99, "asymmetry": 0.2, "isotope": "2H", "quadrupole_coupling_size_MHz": 0.207, "highest_NQR_line_MHz": 0.165}, "H2": {"Vzz_1e21_V_per_m2": 2.95, "asymmetry": 0.22, "isotope": "2H", "quadrupole_coupling_size_MHz": 0.204, "highest_NQR_line_MHz": 0.164}, "H3": {"Vzz_1e21_V_per_m2": 3.11, "asymmetry": 0.19, "isotope": "2H", "quadrupole_coupling_size_MHz": 0.215, "highest_NQR_line_MHz": 0.171}, "H4": {"Vzz_1e21_V_per_m2": 2.55, "asymmetry": 0.29, "isotope": "2H", "quadrupole_coupling_size_MHz": 0.176, "highest_NQR_line_MHz": 0.145}, "H5": {"Vzz_1e21_V_per_m2": 3.29, "asymmetry": 0.17, "isotope": "2H", "quadrupole_coupling_size_MHz": 0.227, "highest_NQR_line_MHz": 0.18}, "H6": {"Vzz_1e21_V_per_m2": 2.43, "asymmetry": 0.13, "isotope": "2H", "quadrupole_coupling_size_MHz": 0.168, "highest_NQR_line_MHz": 0.131}, "H7": {"Vzz_1e21_V_per_m2": 3.58, "asymmetry": 0.17, "isotope": "2H", "quadrupole_coupling_size_MHz": 0.247, "highest_NQR_line_MHz": 0.196}, "H8": {"Vzz_1e21_V_per_m2": 1.93, "asymmetry": 0.11, "isotope": "2H", "quadrupole_coupling_size_MHz": 0.133, "highest_NQR_line_MHz": 0.103}, "H9": {"Vzz_1e21_V_per_m2": 3.21, "asymmetry": 0.19, "isotope": "2H", "quadrupole_coupling_size_MHz": 0.222, "highest_NQR_line_MHz": 0.177}, "P": {"Vzz_1e21_V_per_m2": -3.1, "asymmetry": 0.74}, "O1": {"Vzz_1e21_V_per_m2": 8.09, "asymmetry": 0.23, "isotope": "17O", "quadrupole_coupling_size_MHz": 5.0, "highest_NQR_line_MHz": 1.49}, "O2": {"Vzz_1e21_V_per_m2": 11.2, "asymmetry": 0.92, "isotope": "17O", "quadrupole_coupling_size_MHz": 6.95, "highest_NQR_line_MHz": 1.87}, "O3": {"Vzz_1e21_V_per_m2": 8.01, "asymmetry": 0.34, "isotope": "17O", "quadrupole_coupling_size_MHz": 4.96, "highest_NQR_line_MHz": 1.46}, "O4": {"Vzz_1e21_V_per_m2": 10.4, "asymmetry": 0.75, "isotope": "17O", "quadrupole_coupling_size_MHz": 6.44, "highest_NQR_line_MHz": 1.78}, "N1": {"Vzz_1e21_V_per_m2": -6.36, "asymmetry": 0.56, "Vzz_axis": "at 87° to the line to its nearest atom, an H", "isotope": "14N", "quadrupole_coupling_size_MHz": 3.14, "highest_NQR_line_MHz": 2.79}, "N2": {"Vzz_1e21_V_per_m2": -7.83, "asymmetry": 0.49, "Vzz_axis": "at 88° to the line to its nearest atom, an H", "isotope": "14N", "quadrupole_coupling_size_MHz": 3.87, "highest_NQR_line_MHz": 3.37}, "N3": {"Vzz_1e21_V_per_m2": -6.16, "asymmetry": 0.48, "Vzz_axis": "at 86° to the line to its nearest atom, an H", "isotope": "14N", "quadrupole_coupling_size_MHz": 3.04, "highest_NQR_line_MHz": 2.65}, "N4": {"Vzz_1e21_V_per_m2": -7.86, "asymmetry": 0.38, "Vzz_axis": "at 85° to the line to its nearest atom, an H", "isotope": "14N", "quadrupole_coupling_size_MHz": 3.88, "highest_NQR_line_MHz": 3.28}, "S": {"Vzz_1e21_V_per_m2": 21.4, "asymmetry": 0.59, "isotope": "33S", "quadrupole_coupling_size_MHz": 35.8, "highest_NQR_line_MHz": 18.9}}}, "ground_state": {"method": "r²SCAN+rVV10", "program": "dft", "energy_above_hull_meV_per_atom": 49, "magnetic_order": "none"}, "notes_on_the_results": {"notes": ["By Löwdin's projections, N1's p orbital along the axis of Vzz holds 1.61 electrons, and the two across it 1.30 each on average; N2's p orbital along the axis of Vzz holds 1.59 electrons, and the two across it 1.24 each on average; N4's p orbital along the axis of Vzz holds 1.66 electrons, and the two across it 1.28 each on average. These counts move charge from anions to cations, so they compare only between sites with like neighbours, and to about 0.03 electron. In our tests such counts followed large changes of a gradient, but not always those of about 10%.", "Where the asymmetry is near 1, Vzz's sign and axis say little."]}, "run_times": {"this_property": ["r²SCAN+rVV10 single point with electric field gradients (42 atoms, 108 k-points): 12 s on 16 vCPUs (AMD EPYC).", "r²SCAN+rVV10 single point (42 atoms, 108 k-points): 29 s on 16 vCPUs (AMD EPYC).", "Together these used 11 vCPU-minutes."]}}